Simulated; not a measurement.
{"formula": "DyRu3B2", "space_group": "P6/mmm", "property": "Bader charges", "method": {"name": "r²SCAN, with Bader's analysis of the density", "program": "our DFT code", "known_error": "In our tests on ten compounds of lanthanides with 4f in the core, our DFT code's charge on the lanthanide was 0.03 to 0.08 e higher than VASP's, and no other element's differed by more."}, "notes": ["A Bader charge is not an oxidation state: in a salt it's usually smaller, and in an alloy it also counts how the atoms share the space.", "Our own script averages the atoms' charges, and gives any maximum of the density on a bond between two like atoms of a non-metal or metalloid to those atoms.", "Electrons between the atoms, as in an electride, count as an atom's unless the density has a maximum there.", "The remaining notes are on the crystal's structure and ground state.", "Dy is calculated as trivalent, with its 4f electrons held in the core, so their moment and levels are left out. Its PAW file is pslibrary's, regenerated with an added f projector that was set by agreement with VASP."], "values": {"mean_charges_e": {"Dy": 1.57, "Ru": -0.32, "B": -0.3}, "mean_basin_volumes_Å3": {"Dy": 15.0, "Ru": 15.8, "B": 7.9}}, "structure": {"cell": {"a": 5.469, "c": 3.016}, "sites": [["Dy", "1a", 0, 0, 0], ["Ru", "3g", 0.5, 0, 0.5], ["B", "2c", "1/3", "2/3", 0]], "relaxed_in": "r²SCAN", "starting_structure": "a measured one from the Crystallography Open Database"}, "ground_state": {"method": "r²SCAN", "program": "our DFT code", "energy_above_hull_meV_per_atom": 0, "magnetic_order_without_4f_moments": "none"}, "run_times": {"this_property": ["Our DFT code, r²SCAN single point with Bader charges (6 atoms, 1,296 k-points): 22 s on 4 vCPUs (AMD EPYC)."]}}